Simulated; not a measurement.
{"series": "Ions by the loss of X from Si(SiMe3)X3, in the gas", "what_changes": "the ligand X", "about": "These values are gathered from the members' own records, and the series may have further members that aren't given here. A pair of members is compared in the methods that have both. The methods disagree on it if two put it in opposite orders, each by more than any stated margin, and it's otherwise too close to tell if one is within that margin. Signs are counted likewise. A percentage is null where the mean size is within the margin. Agreement between methods doesn't show that they're right.", "quantities": [{"quantity": "the threshold at 0 K of dissociative attachment, with the electron on what is lost, in eV", "methods_and_checks": ["A threshold is the least energy that an electron has to bring for the parts at rest, with no barrier or resonance calculated, and a negative one means that the step gives out energy. Single points in PySCF, in a triple-zeta basis with diffuse functions (quadruple zeta for CCSD(T)), on ωB97X-D3(BJ) structures, with a shared spin–orbit shift and, unless the value is vertical, zero-point energy. A member may never have been made. Each ion has the lowest form that any start reached. Other isomers weren't searched for, and may lie lower. Thresholds of attachment aren't checked against measurements."], "members": [{"member": "e⁻ + SiH3(SiMe3) → SiH2(SiMe3) + H⁻ (X = H)", "ωB97M-V": 3.01, "PBE0-D3(BJ)": 2.98, "r²SCAN-D4": 2.88, "B2GP-PLYP-D3(BJ)": 3.15, "CCSD(T)": 3.02}, {"member": "e⁻ + Si2Me6 → SiMe2(SiMe3) + CH3⁻ (X = Me)", "ωB97M-V": 3.76, "PBE0-D3(BJ)": 3.67, "r²SCAN-D4": 3.55, "B2GP-PLYP-D3(BJ)": 3.7, "CCSD(T)": 3.69}, {"member": "e⁻ + Si(SiMe3)F3 → Si(SiMe3)F2 + F⁻ (X = F)", "ωB97M-V": 3.5, "PBE0-D3(BJ)": 3.36, "r²SCAN-D4": 3.41, "B2GP-PLYP-D3(BJ)": 3.43, "CCSD(T)": 3.57}, {"member": "e⁻ + Si(SiMe3)Cl3 → Si(SiMe3)Cl2 + Cl⁻ (X = Cl)", "ωB97M-V": 1.09, "PBE0-D3(BJ)": 1.0, "r²SCAN-D4": 0.94, "B2GP-PLYP-D3(BJ)": 1.05, "CCSD(T)": 1.1}], "agreement": {"margin": 0.05, "all methods": {"on_each_member's_sign": {"agree": 4, "disagree": 0}, "on_each_pair's_order": {"agree": 6, "disagree": 0}}, "PBE0-D3(BJ) against ωB97M-V": {"on_each_member's_sign": {"agree": 4, "disagree": 0}, "on_each_pair's_order": {"agree": 6, "disagree": 0}, "mean_difference": -0.0875, "mean_absolute_difference_as_percent_of_the_mean_size": 3.1, "mean_absolute_difference_in_changes_between_members_as_percent_of_their_mean_size": 3.9}, "r²SCAN-D4 against ωB97M-V": {"on_each_member's_sign": {"agree": 4, "disagree": 0}, "on_each_pair's_order": {"agree": 6, "disagree": 0}, "mean_difference": -0.145, "mean_absolute_difference_as_percent_of_the_mean_size": 5.1, "mean_absolute_difference_in_changes_between_members_as_percent_of_their_mean_size": 4.5}, "B2GP-PLYP-D3(BJ) against ωB97M-V": {"on_each_member's_sign": {"agree": 4, "disagree": 0}, "on_each_pair's_order": {"agree": 6, "disagree": 0}, "mean_difference": -0.0075, "mean_absolute_difference_as_percent_of_the_mean_size": 2.7, "mean_absolute_difference_in_changes_between_members_as_percent_of_their_mean_size": 7.6}, "CCSD(T) against ωB97M-V": {"on_each_member's_sign": {"agree": 4, "disagree": 0}, "on_each_pair's_order": {"agree": 6, "disagree": 0}, "mean_difference": 0.005, "mean_absolute_difference_as_percent_of_the_mean_size": 1.4, "mean_absolute_difference_in_changes_between_members_as_percent_of_their_mean_size": 4.9}}}, {"quantity": "the threshold at 0 K of dissociative ionisation, in eV", "methods_and_checks": ["A threshold is the least energy that an electron has to bring for the parts at rest, with no barrier or resonance calculated, and a negative one means that the step gives out energy. Single points in PySCF, in a triple-zeta basis with diffuse functions (quadruple zeta for CCSD(T)), on ωB97X-D3(BJ) structures, with a shared spin–orbit shift and, unless the value is vertical, zero-point energy. A member may never have been made. Each ion has the lowest form that any start reached. Other isomers weren't searched for, and may lie lower. The check that follows covers only the members that are marked as within it. On 16 measured thresholds of dissociative ionisation (of halomethanes, three hydrides and three carbonyls), ωB97M-V is off by a mean of 0.25 eV (2.1%), which passes the limit of 3% that was set beforehand, as do its trends."], "members": [{"member": "e⁻ + SiH3(SiMe3) → SiH2(SiMe3)⁺ + H + 2 e⁻ (X = H)", "ωB97M-V": 10.7, "PBE0-D3(BJ)": 10.69, "r²SCAN-D4": 10.8, "B2GP-PLYP-D3(BJ)": 10.67, "CCSD(T)": 10.85}, {"member": "e⁻ + Si2Me6 → SiMe2(SiMe3)⁺ + CH3 + 2 e⁻ (X = Me)", "ωB97M-V": 9.74, "PBE0-D3(BJ)": 9.7, "r²SCAN-D4": 9.59, "B2GP-PLYP-D3(BJ)": 9.69, "CCSD(T)": 9.88}, {"member": "e⁻ + Si(SiMe3)F3 → Si(SiMe3)F2⁺ + F + 2 e⁻ (X = F)", "ωB97M-V": 13.43, "PBE0-D3(BJ)": 13.39, "r²SCAN-D4": 13.56, "B2GP-PLYP-D3(BJ)": 13.5, "CCSD(T)": 13.67}, {"member": "e⁻ + Si(SiMe3)Cl3 → Si(SiMe3)Cl2⁺ + Cl + 2 e⁻ (X = Cl)", "ωB97M-V": 11.29, "PBE0-D3(BJ)": 11.31, "r²SCAN-D4": 11.34, "B2GP-PLYP-D3(BJ)": 11.27, "CCSD(T)": 11.38}], "agreement": {"margin": 0.05, "all methods": {"on_each_member's_sign": {"agree": 4, "disagree": 0}, "on_each_pair's_order": {"agree": 6, "disagree": 0}}, "PBE0-D3(BJ) against ωB97M-V": {"on_each_member's_sign": {"agree": 4, "disagree": 0}, "on_each_pair's_order": {"agree": 6, "disagree": 0}, "mean_difference": -0.0175, "mean_absolute_difference_as_percent_of_the_mean_size": 0.2, "mean_absolute_difference_in_changes_between_members_as_percent_of_their_mean_size": 1.8}, "r²SCAN-D4 against ωB97M-V": {"on_each_member's_sign": {"agree": 4, "disagree": 0}, "on_each_pair's_order": {"agree": 6, "disagree": 0}, "mean_difference": 0.0325, "mean_absolute_difference_as_percent_of_the_mean_size": 1.0, "mean_absolute_difference_in_changes_between_members_as_percent_of_their_mean_size": 7.6}, "B2GP-PLYP-D3(BJ) against ωB97M-V": {"on_each_member's_sign": {"agree": 4, "disagree": 0}, "on_each_pair's_order": {"agree": 6, "disagree": 0}, "mean_difference": -0.0075, "mean_absolute_difference_as_percent_of_the_mean_size": 0.4, "mean_absolute_difference_in_changes_between_members_as_percent_of_their_mean_size": 3.2}, "CCSD(T) against ωB97M-V": {"on_each_member's_sign": {"agree": 4, "disagree": 0}, "on_each_pair's_order": {"agree": 6, "disagree": 0}, "mean_difference": 0.155, "mean_absolute_difference_as_percent_of_the_mean_size": 1.4, "mean_absolute_difference_in_changes_between_members_as_percent_of_their_mean_size": 3.9}}}, {"quantity": "the threshold at 0 K of dissociative attachment, with the electron on what remains, in eV", "methods_and_checks": ["A threshold is the least energy that an electron has to bring for the parts at rest, with no barrier or resonance calculated, and a negative one means that the step gives out energy. Single points in PySCF, in a triple-zeta basis with diffuse functions (quadruple zeta for CCSD(T)), on ωB97X-D3(BJ) structures, with a shared spin–orbit shift and, unless the value is vertical, zero-point energy. A member may never have been made. Each ion has the lowest form that any start reached. Other isomers weren't searched for, and may lie lower. Thresholds of attachment aren't checked against measurements."], "members": [{"member": "e⁻ + SiH3(SiMe3) → SiH2(SiMe3)⁻ + H (X = H)", "ωB97M-V": 2.14, "PBE0-D3(BJ)": 2.1, "r²SCAN-D4": 2.12, "B2GP-PLYP-D3(BJ)": 2.21, "CCSD(T)": 2.14}, {"member": "e⁻ + Si2Me6 → SiMe2(SiMe3)⁻ + CH3 (X = Me)", "ωB97M-V": 2.62, "PBE0-D3(BJ)": 2.62, "r²SCAN-D4": 2.46, "B2GP-PLYP-D3(BJ)": 2.61, "CCSD(T)": 2.55}, {"member": "e⁻ + Si(SiMe3)F3 → Si(SiMe3)F2⁻ + F (X = F)", "ωB97M-V": 5.2, "PBE0-D3(BJ)": 5.16, "r²SCAN-D4": 5.34, "B2GP-PLYP-D3(BJ)": 5.33, "CCSD(T)": 5.32}, {"member": "e⁻ + Si(SiMe3)Cl3 → Si(SiMe3)Cl2⁻ + Cl (X = Cl)", "ωB97M-V": 2.43, "PBE0-D3(BJ)": 2.49, "r²SCAN-D4": 2.55, "B2GP-PLYP-D3(BJ)": 2.46, "CCSD(T)": 2.4}], "agreement": {"margin": 0.05, "all methods": {"on_each_member's_sign": {"agree": 4, "disagree": 0}, "on_each_pair's_order": {"agree": 5, "disagree": 1}}, "PBE0-D3(BJ) against ωB97M-V": {"on_each_member's_sign": {"agree": 4, "disagree": 0}, "on_each_pair's_order": {"agree": 6, "disagree": 0}, "mean_difference": -0.005, "mean_absolute_difference_as_percent_of_the_mean_size": 1.1, "mean_absolute_difference_in_changes_between_members_as_percent_of_their_mean_size": 3.6}, "r²SCAN-D4 against ωB97M-V": {"on_each_member's_sign": {"agree": 4, "disagree": 0}, "on_each_pair's_order": {"agree": 5, "disagree": 1}, "mean_difference": 0.02, "mean_absolute_difference_as_percent_of_the_mean_size": 3.6, "mean_absolute_difference_in_changes_between_members_as_percent_of_their_mean_size": 11.1}, "B2GP-PLYP-D3(BJ) against ωB97M-V": {"on_each_member's_sign": {"agree": 4, "disagree": 0}, "on_each_pair's_order": {"agree": 6, "disagree": 0}, "mean_difference": 0.055, "mean_absolute_difference_as_percent_of_the_mean_size": 1.9, "mean_absolute_difference_in_changes_between_members_as_percent_of_their_mean_size": 4.9}, "CCSD(T) against ωB97M-V": {"on_each_member's_sign": {"agree": 4, "disagree": 0}, "on_each_pair's_order": {"agree": 6, "disagree": 0}, "mean_difference": 0.005, "mean_absolute_difference_as_percent_of_the_mean_size": 1.8, "mean_absolute_difference_in_changes_between_members_as_percent_of_their_mean_size": 6.4}}}]}